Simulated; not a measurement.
{"formula": "Sc2Hf2O7", "space_group": "C2/m", "property": "lattice thermal conductivity", "of": {"temperature_K": 600}, "method": {"name": "the phonons' Boltzmann equation by relaxation times, with three-phonon and isotope scattering, and wave-like tunnelling between branches, on forces from r²SCAN", "program": "The DFT code and phono3py 4.13, with our own scripts for the force constants", "known_error": "In our tests near 300 K, some in PBEsol, crystals that were too anharmonic for this method or had imaginary modes came out at 0.3 to 4 times the measured value."}, "notes": ["The crystal is taken as perfectly ordered, and any mixing of its elements on one kind of site, as in a solid solution, would usually lower the conductivity, and greatly if their masses differ widely.", "An element's sites are numbered in the order in which the structure lists them.", "Wavevectors q are in the reciprocal axes of the conventional cell.", "The values leave out spin–orbit coupling.", "The remaining notes are on the crystal's structure and ground state.", "The gap in r²SCAN is typically 20 to 30% too narrow, by our tests."], "caution": "Some of these results are doubtful; see the notes after them.", "values": {"conductivity_W_per_m_K": null}, "structure": {"cell": {"a": 6.655, "b": 8.94, "c": 5.448, "beta": 100.46}, "sites": [["Sc", "4g", 0, 0.3106, 0], ["Hf", "4i", 0.2584, 0, 0.3964], ["O", "2c", 0, 0, 0.5], ["O", "4i", 0.443, 0, 0.7411], ["O", "8j", 0.2284, 0.1831, 0.1952]], "relaxed_in": "r²SCAN", "starting_structure": "a calculated one from the Alexandria database"}, "ground_state": {"method": "r²SCAN", "program": "dft", "energy_above_hull_meV_per_atom": 169, "magnetic_order": "none"}, "notes_on_the_results": {"notes": ["The conductivity isn't settled, since the fitted force constants give imaginary phonons, among them one of 16i cm⁻¹ at q = (0, 0, 1/2) (in the Brillouin zone of C2/m), with 83% of its kinetic energy on O (49% on O1 and 34% on O3) and 15% on Hf, so the crystal may be unstable at 0 K in this method, though the error from the fit or the k-points can be as large in a soft mode.", "With the imaginary modes simply left out, phono3py gives 1.3 W/(m K) at 600 K, as a mean over directions, with principal values from 1.1 to 1.4. That is by relaxation times and tunnelling, and without four-phonon scattering. It may be far off, and counts as no value. In our test in DFT, five real crystals with modes of up to 110i cm⁻¹ came out at 0.3 to 1.9 times their measured conductivities.", "Its harmonic spectrum, by frozen waves, leaves it unsettled whether any mode is imaginary. The lowest came out at 9i cm⁻¹ at q = (0, 0, 1/5)."]}, "run_times": {"this_property": ["Drawing of randomly displaced supercells: 2 s on 4 vCPUs (AMD EPYC).", "r²SCAN single point, 106 runs: from 10 s (33 atoms, 6 k-points) to 27 s (33 atoms, 18 k-points) on 4 vCPUs (AMD EPYC), summing to 33 min.", "r²SCAN single point, 26 runs: from 9 s (44 atoms, 12 k-points) to 16 s (55 atoms, 9 k-points) on 16 vCPUs (AMD EPYC), summing to 5.1 min.", "r²SCAN DFPT permittivity and Born charges with their ground state (11 atoms, 64 k-points, further k-points of its own for the field's response): 10 s on 16 vCPUs (AMD EPYC).", "phono3py, harmonic phonons, after a fit of force constants to given forces (11 atoms, 630 q-points): 2.5 min on 16 vCPUs (AMD EPYC).", "phono3py, phonon Boltzmann transport by relaxation times with three-phonon scattering, after a fit of force constants to given forces (11 atoms, 630 q-points): 2.2 min on 16 vCPUs (Intel Xeon).", "Together these used 4.8 vCPU-hours."]}}